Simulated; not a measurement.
{"formula": "MgCu5Zn2", "space_group": "P4/mmm", "property": "electric field gradients and quadrupole couplings", "method": {"name": "r²SCAN", "program": "dft", "known_error": "In our tests on 74 crystals, 83 quadrupole couplings of various elements lay typically 10% from the measured ones, and within 25% four times in five, though small ones can be far off."}, "notes": ["The gradients are for atoms at rest. Vzz is the tensor's principal value of largest size. A coupling is the size of eQVzz/h, for the isotope's tabulated quadrupole moment Q (Stone, IAEA, INDC(NDS)-0833, 2021). A site's number counts its element's sites in the structure's order."], "caution": "Some of these results are doubtful; see the notes after them.", "values": {"sites": {"Mg": {"Vzz_1e21_V_per_m2": -0.05, "asymmetry": 0.0, "isotope": "25Mg", "quadrupole_coupling_size_MHz": 0.223, "highest_NQR_line_MHz": 0.067}, "Cu1": {"Vzz_1e21_V_per_m2": 0.47, "asymmetry": 0.0, "Vzz_axis": "along c", "isotope": "63Cu", "quadrupole_coupling_size_MHz": 2.49, "highest_NQR_line_MHz": 1.25}, "Cu2": {"Vzz_1e21_V_per_m2": -1.63, "asymmetry": 0.12, "Vzz_axis": "at right angles to c", "isotope": "63Cu", "quadrupole_coupling_size_MHz": 8.69, "highest_NQR_line_MHz": 4.36}, "Zn1": {"Vzz_1e21_V_per_m2": 0.09, "asymmetry": 0.0, "isotope": "67Zn", "quadrupole_coupling_size_MHz": 0.277, "highest_NQR_line_MHz": 0.083}, "Zn2": {"Vzz_1e21_V_per_m2": null}}}, "structure": {"cell": {"a": 4.06, "c": 6.181}, "sites": [["Mg", "1a", 0, 0, 0], ["Cu", "1d", 0.5, 0.5, 0.5], ["Cu", "4i", 0, 0.5, 0.2658], ["Zn", "1b", 0, 0, 0.5], ["Zn", "1c", 0.5, 0.5, 0]], "relaxed_in": "r²SCAN", "starting_structure": "a calculated one from the Open Quantum Materials Database"}, "ground_state": {"method": "r²SCAN", "program": "dft", "energy_above_hull_meV_per_atom": 55, "magnetic_order": "none"}, "notes_on_the_results": {"notes": ["In 10²¹ V/m², Vzz comes out as +0.14 (asymmetry 0.00) at Zn2. That isn't given as a value, since it changes much with the k-points.", "By Löwdin's projections, Cu1's d orbitals hold 9.81 electrons, and dxy + dx²−y² − (dxz + dyz)/2 − dz² is 0.00, with z along the axis of Vzz; Cu2's d orbitals hold 9.83 electrons, and dxy + dx²−y² − (dxz + dyz)/2 − dz² is 0.00, with z along the axis of Vzz. These counts move charge from anions to cations, so they compare only between sites with like neighbours, and to about 0.03 electron. A positive imbalance makes Vzz more positive, but uneven p orbitals, which aren't counted, often outweigh it.", "At Mg and Zn1, a coarser mesh of k-points may change the gradient by up to a quarter, or by 0.04 × 10²¹ V/m² where it is small."]}, "run_times": {"this_property": ["r²SCAN single point with electric field gradients (8 atoms, 3,872 k-points): 15 s on 16 vCPUs (AMD EPYC).", "r²SCAN single point with electric field gradients (8 atoms, 1,694 k-points): 35 s on 4 vCPUs (AMD EPYC).", "r²SCAN single point (8 atoms, 864 k-points): 20 s on 4 vCPUs (AMD EPYC).", "Together these used 7.7 vCPU-minutes."]}}